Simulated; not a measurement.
{"formula": "MnRhPtZn", "space_group": "F-43m", "property": "orbital make-up of the electronic states", "method": {"name": "r²SCAN, with Löwdin's projections of the states", "program": "our DFT code", "known_error": "In our tests on 61 crystals, our DFT code and VASP agreed within 0.05 eV on a centre and 1 point on a share nine times in ten, but another choice of orbitals often changes a share by 10 to 60% of itself, and typically moves a centre by 0.1 eV, or by 0.3 for an early metal's d and 0.7 for a metal's p."}, "notes": ["Our DFT code projects the states on free atoms' orbitals, made orthogonal by Löwdin's method, and our own script averages over energy, so counts and shares are approximate.", "A shell's centre is the mean energy of the middle 80% of its filled states, over all its element's atoms, and its marks are the means around their 10% and 90% points. Its count includes its share of the bonds, so a formally empty shell has one too.", "In our tests against measurement (in arXiv:1505.05245 and arXiv:2007.11150), r²SCAN put the d states of Zn and Cd 1.6 to 3.2 eV too high.", "Energies are from the Fermi level, and states are counted down to −12 eV, or −17 for Zn 3d. A shell may have gaps between its marks, so its centre is a mean and needn't be a level. Weight in a distant band can pull a mark far out, and the centre too.", "Densities of states are of both spins, and are converged to about 5%, except beside narrow peaks and in dips. Those at the Fermi level are averaged over about 0.1 eV, so beside a steep edge they take in its tail.", "The rest of the states lies in shells that aren't named, such as most elements' outer s, or in no orbital, as between the atoms. Most metals' empty p shells aren't projected on, so their neighbours' counts and shares take in part of that weight.", "These states are calculated without spin–orbit coupling, which would split Pt 5d.", "The remaining notes are on the crystal's structure and ground state.", "r²SCAN can give a metal moments that are too large, or that the real one lacks, and can choose the wrong order."], "caution": "The crystal's structure or ground state is in some doubt; see the notes after the results.", "structure": {"cell": {"a": 6.074}, "sites": [["Mn", "4a", 0, 0, 0], ["Rh", "4c", 0.25, 0.25, 0.25], ["Pt", "4d", 0.75, 0.75, 0.75], ["Zn", "4b", 0.5, 0.5, 0.5]], "relaxed_in": "r²SCAN", "starting_structure": "a calculated one from the Open Quantum Materials Database"}, "values": {"filled_shells": {"Mn 3d": {"electrons_per_atom": 5.5, "centre_eV": -2.86, "lower_mark_eV": -4.8, "upper_mark_eV": -1.0}, "Rh 4d": {"electrons_per_atom": 8.6, "centre_eV": -2.29, "lower_mark_eV": -4.9, "upper_mark_eV": -0.8}, "Pt 5d": {"electrons_per_atom": 9.2, "centre_eV": -3.54, "lower_mark_eV": -5.7, "upper_mark_eV": -1.4}, "Zn 3d": {"electrons_per_atom": 10.0, "centre_eV": -7.09, "lower_mark_eV": -7.3, "upper_mark_eV": -6.0}}, "states_at_the_fermi_level_per_eV_per_atom": 0.37, "mean_states_per_eV_per_atom_in_ranges_from_the_fermi_level": {"−1.5 to 0 eV": 0.83, "−0.3 to 0 eV": 0.42, "0 to 0.3 eV": 0.25, "0 to 1.5 eV": 0.37}, "shares_at_the_fermi_level_percent": {"Rh 4d": 45, "Pt 5d": 21, "Mn 3d": 14, "Zn 3d": 1, "the rest": 19}, "states_at_the_fermi_level_per_eV_per_atom_of_its_element": {"Mn 3d": 0.21, "Rh 4d": 0.67, "Pt 5d": 0.31, "Zn 3d": 0.008}}, "ground_state": {"method": "r²SCAN", "program": "our DFT code", "energy_above_hull_meV_per_atom": 14, "magnetic_order": "antiferromagnetic"}, "notes_on_the_results": {"notes": ["Within 1.5 eV of the Fermi level the density of states, per eV and atom and averaged over about 0.1 eV, is highest (1.58) at the lower end of that range. Within 1.5 eV of the Fermi level it is lowest (0.23) at +0.20 eV.", "The remaining notes are on the crystal's structure and ground state.", "In its magnetic order, a distortion shifts atoms by up to 0.02 Å, which is averaged out in the structure that is given."]}, "run_times": {"this_property": ["Our DFT code, r²SCAN single point with density of states (16 atoms, 10×10×10 k-mesh, 18×18×18 k-mesh for the density of states, spin-polarised): 5.6 min on 16 vCPUs (AMD EPYC)."]}}